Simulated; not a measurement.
{"formula": "Ti2NiPtAl2", "space_group": "P-6m2", "property": "relaxed structure and formation energy", "method": {"name": "r²SCAN", "program": "dft", "known_error": "On alloys and other crystals with few anions or none in our tests, it missed measured formation enthalpies by 0.05 eV per atom and volumes by 1.5% on average. Its competing phases and elements may have used any of our builds. Put on one zero, their energies agreed within 0.13 meV per atom in nine of ten, but about one magnetic run in fifty ended in another state."}, "notes": ["A learned potential took the relaxation's first steps, and DFT finished it. No distortion of lower symmetry was looked for, except any that an order of spins or orbitals brings, so the crystal may be unstable against one.", "The values with spin–orbit coupling rest on a further run, with no atom moved and the spins started along c. All the others leave it out.", "The hull is built from a list of measured and predicted phases of these elements, in the same method. Most of those were relaxed by a learned potential and then loosely by DFT, which in a few left the potential's cell as it was.", "In our tests the cohesive energies of 22 transition metals missed by 0.4 eV per atom on average, and a compound carries its elements' errors in proportion.", "The states at the Fermi level are averaged over about 0.1 eV.", "A label such as Al1 counts that element's sites, in the structure's order.", "The formation energy is relative to ω-Ti (lower in r²SCAN than its usual form), ferromagnetic fcc Ni, fcc Pt and fcc Al.", "Our list of phases has no other structure of this formula, so none was compared.", "r²SCAN can give a metal moments that are too large, or that the real one lacks, and can choose the wrong order."], "structure": {"cell": {"a": 4.321, "c": 5.436}, "sites": [["Ti", "2g", 0, 0, 0.2395], ["Ni", "1c", "1/3", "2/3", 0], ["Pt", "1f", "2/3", "1/3", 0.5], ["Al", "1d", "1/3", "2/3", 0.5], ["Al", "1e", "2/3", "1/3", 0]], "relaxed_in": "r²SCAN", "before_relaxation": {"source": "a calculated one from the Open Quantum Materials Database", "space_group": "P-6m2", "cell": {"a": 4.383, "c": 5.315}, "sites": [["Ti", "2g", 0, 0, 0.244], ["Ni", "1c", "1/3", "2/3", 0], ["Pt", "1f", "2/3", "1/3", 0.5], ["Al", "1d", "1/3", "2/3", 0.5], ["Al", "1e", "2/3", "1/3", 0]]}}, "values": {"formation_energy_eV_per_atom": -0.735, "energy_above_hull_meV_per_atom": 52, "cohesive_energy_eV_per_atom": 5.22, "band_gap_eV": 0.0, "states_at_fermi_level_per_eV_per_atom": 0.53, "unenhanced_sommerfeld_coefficient_mJ_per_K2_per_mol_of_atoms": 1.24, "density_g_per_cm3": 7.62, "volume_Å3_per_atom": 14.65, "magnetic_order": "antiferromagnetic", "kind_of_order_is_decided_in_this_method": true, "net_moment_μB_per_formula_unit": 0.0, "formation_energy_with_spin_orbit_eV_per_atom": -0.734, "band_gap_with_spin_orbit_eV": 0.0, "states_at_fermi_level_with_spin_orbit_per_eV_per_atom": 0.54, "dimensions_of_bonding": 3, "is_polar": false, "nearest_neighbours_Å": {"Ni–Al": 2.49, "Pt–Al": 2.49, "Ti–Ti": 2.6}, "neighbours": {"Ti": "2 Ti at 2.60 and 2.83 Å, 3 Ni at 2.81 Å, 6 Al (3 at 2.81 and 3 at 2.87 Å) and 3 Pt at 2.87 Å", "Ni": "5 Al (3 at 2.49 and 2 at 2.72 Å) and 6 Ti at 2.81 Å", "Pt": "5 Al (3 at 2.49 and 2 at 2.72 Å) and 6 Ti at 2.87 Å", "Al1": "3 Pt at 2.49 Å, 2 Ni at 2.72 Å and 6 Ti at 2.87 Å", "Al2": "3 Ni at 2.49 Å, 2 Pt at 2.72 Å and 6 Ti at 2.81 Å"}, "shortest_distances_of_other_pairs_Å": {"Ni–Pt": 3.69, "Al–Al": 3.69}, "lowest_mixture_of_other_formulas": [{"formula": "TiPtAl", "space_group": "P-62c", "share_of_atoms": 0.474, "formation_energy_eV_per_atom": -0.994, "structure_is_by_analogy": true}, {"formula": "Ti4Ni3Al5", "space_group": "Amm2", "share_of_atoms": 0.316, "formation_energy_eV_per_atom": -0.569, "structure_is_from": "our own calculations"}, {"formula": "Ni2TiAl", "space_group": "Fm-3m", "share_of_atoms": 0.175, "formation_energy_eV_per_atom": -0.636, "structure_is_from": "the Materials Project"}, {"formula": "Ti3Pt", "space_group": "Pm-3n", "share_of_atoms": 0.035, "formation_energy_eV_per_atom": -0.694, "structure_is_from": "the Materials Project"}], "energy_above_that_mixture_meV_per_atom": 52}, "run_times": {"relaxation_and_ground_state": ["The learned potential PET-OMat, first guess at the structure, which DFT may not use (6 atoms): 6 s on 4 vCPUs (AMD EPYC).", "r²SCAN single point, 11 runs: from 7 s (6 atoms, 448 k-points, light settings) to 35 s (12 atoms, 224 k-points, spin-polarised, light settings) on 4 vCPUs (AMD EPYC), summing to 3.4 min.", "r²SCAN single point, 10 runs (spin-polarised): from 11 s (12 atoms, 256 k-points, light settings) to 79 s (24 atoms, 360 k-points) on 16 vCPUs (AMD EPYC), summing to 5.5 min.", "r²SCAN relaxation, 9 runs: from 10 s (6 atoms, 1,296 k-points, 5 steps) to 1.8 min (24 atoms, 360 k-points, spin-polarised, 5 steps) on 16 vCPUs (AMD EPYC), summing to 5.8 min.", "r²SCAN relaxation (6 atoms, 567 k-points, 5 steps): 14 s on 4 vCPUs (AMD EPYC).", "r²SCAN single point with band energies (24 atoms, 360 k-points, bands at 124 k-points, spin-polarised): 2.4 min on 16 vCPUs (AMD EPYC).", "r²SCAN single point with density of states (24 atoms, 64 k-points, 512-point k-mesh for the density of states, spin-polarised): 56 s on 16 vCPUs (AMD EPYC).", "r²SCAN+SOC single point with density of states (24 atoms, 64 k-points, 512-point k-mesh for the density of states): 2.1 min on 16 vCPUs (AMD EPYC).", "Together these used 4.7 vCPU-hours."]}}